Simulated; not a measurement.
{"formula": "Na3Ag3CuCl8", "space_group": "C2/m", "property": "magnetic ground state among collinear orders", "method": {"name": "r²SCAN", "program": "dft", "known_error": "On insulators without a U in our tests, it told rightly whether a magnet has a net moment or is an antiferromagnet in 124 of 135, missed measured ordered moments by 0.4 μB on average, and gave an order to 9 of 22 that really have none. Its competing phases and elements may have used any of our builds. Put on one zero, their energies agreed within 0.13 meV per atom in nine of ten, but about one magnetic run in fifty ended in another state."}, "notes": ["The moments are spins alone, and a site's is that within a sphere whose radius is about 0.4 of its atom's shortest bond.", "A label such as Cl3 counts that element's sites, in the structure's order.", "r²SCAN binds monovalent Cu in halides too weakly against divalent Cu and the metal, by 0.3 to 0.5 eV for each Cu atom in our tests against measurement. So it makes the real CuCl, CuBr and CuI unstable, and halides with less Cu too stable."], "caution": "Some of these results are doubtful; see the notes after them.", "values": {"magnetic_order": "antiferromagnetic", "kind_of_order_is_decided_in_this_method": true, "net_moment_μB_per_formula_unit": 0.0, "site_moments_μB": {"Cu": [0.58, -0.58], "Cl3": [0.08, -0.08]}, "list_of_orders": [{"order": "the ground state's order (spins opposed in all of the Cu–Cu pairs at 7.71 Å and 2/3 at 7.83 Å)", "energy_meV_per_magnetic_atom": -1.8}, {"order": "spins opposed in all of the Cu–Cu pairs at 7.71 Å and none at 7.83 Å", "energy_meV_per_magnetic_atom": -1.5}, {"order": "spins opposed in none of the Cu–Cu pairs at 7.71 Å and 2/3 at 7.83 Å", "energy_meV_per_magnetic_atom": -0.2}, {"order": "parallel spins", "energy_meV_per_magnetic_atom": 0}]}, "structure": {"cell": {"a": 13.58, "b": 7.826, "c": 7.706, "beta": 123.92}, "sites": [["Na", "2a", 0, 0, 0], ["Na", "4f", 0.25, 0.25, 0.5], ["Ag", "2d", 0, 0.5, 0.5], ["Ag", "4e", 0.25, 0.25, 0], ["Cu", "2b", 0, 0.5, 0], ["Cl", "4i", 0.2432, 0, 0.7527], ["Cl", "4i", 0.2488, 0, 0.2507], ["Cl", "8j", 0.0021, 0.2902, 0.2158]], "relaxed_in": "r²SCAN", "starting_structure": "a calculated one from the Alexandria database"}, "ground_state": {"method": "r²SCAN", "program": "dft", "energy_above_hull_meV_per_atom": 22}, "notes_on_the_results": {"notes": ["By their coarse meshes of k-points, the list's energies can be several meV off.", "Spins are opposed in all of the Cu–Cu pairs at 7.71 Å and in 2/3 at 7.83 Å. The spins form alternating (1 1 −1) layers, 5.5 Å apart. With its spins parallel, the net moment is 1.00 μB per formula unit, which counts the spin outside the spheres too.", "This is the lowest state found from seven collinear starts. The list's distances and energies, per Cu, are from rougher runs with fewer k-points, on the structure relaxed from parallel spins. With the full k-points, and relaxed only where that promised a gain, this state lies 1.8 meV per Cu below parallel spins. Relaxing this order promised next to no gain, so its structure is the one to which the parallel start relaxed. The list leaves out the state without moments, which lies at +319.", "Without a U, the gap in r²SCAN of a compound with moments on an open d shell can be several times too narrow."]}}